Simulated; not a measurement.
{"property": "core-level binding energies and their shifts (XPS)", "surface": "bare monoclinic HfO₂(-111)", "species": "NH3 (ammonia), adsorbed whole. Its N is bonded to 1 Hf of the surface. It donates 1 hydrogen bond.", "structure_from": "r²SCAN+rVV10 in our DFT code relaxed it, after a search with a learned potential. It's the lowest structure found in which the adsorbate stays whole, and its reactions, which may lead lower, weren't searched for. In that functional it lies at -1.43 eV from the clean slab and the free adsorbate.", "series": ["Core levels after adsorption of the hydrides of C, N, O and F on bare monoclinic HfO₂(-111), changing the element", "Core levels after adsorption of the hydrides of group 15 on bare monoclinic HfO₂(-111), changing the element", "Core levels after adsorption of ammonia and the methylamines on bare monoclinic HfO₂(-111), changing the number of methyl groups", "Core levels after adsorption of ammonia and the primary amines, RNH2, on bare monoclinic HfO₂(-111), changing the group R", "Core levels after adsorption of NHx on bare monoclinic HfO₂(-111), changing the number of H", "Core levels after adsorption of NH3 on bare oxides, changing the oxide", "Core levels after adsorption of NH3 on bare HfO₂, changing its form and face", "Core levels after adsorption of NH3 on monoclinic HfO₂(-111), changing how the surface is ended"], "slab": "The slab was cut from the bulk crystal, with 3 trilayers, of which the lowest is held. Its back is bare and relaxed. Here its cell has 72 O, 36 Hf, N and 3 H in all, on 1.31 nm², which makes 0.76 of the added species per nm².", "definition": "A binding energy is the energy that takes one electron out of that atom's core shell, with the other electrons relaxed and the nuclei held, as in the main line of an X-ray photoelectron spectrum (XPS). It counts from the clean face's vacuum level, with the substrate's own lines held where they are on the clean face, as spectra are aligned in practice. A measured spectrum counts from the sample's Fermi level, and so lies several eV lower, so it's the distances between the lines here, the substrate's included, that compare with one. A shift is this line less the other, so that a positive one is a higher binding energy. Its initial-state part is the change in the depth of the shell's Kohn–Sham level without a hole, and its final-state part is the rest, which is negative where the hole is better screened. Satellites, multiplets and vibrations are left out.", "method": "Plane-wave PAW DFT in VASP 6.6.1, in r²SCAN, HSE06 and PBEsol, all on that one structure, with a cutoff of 450 eV, real-space projectors, Gaussian smearing of 0.05 eV, the Γ point, and the Coulomb kernel cut off across the vacuum. The PAW files are O, Hf_sv_GW, N_GW and H. Each energy is the difference of two self-consistent total energies, with and without the hole (ΔSCF). The hole is spherical and has no spin, and the rest of the core is frozen. The runs have no spin. The electron leaves the slab. Our own classical correction turns the thin slab, with a hole in every cell, into a thick solid with one hole. It treats the hole as a charge in a layered dielectric (after Komsa and Pasquarello, Phys. Rev. Lett. 110, 095505, 2013), whose permittivity is the slab's own answer to a field in r²SCAN. With a hole the bands' fillings are held, with few or no empty bands, so VASP's warnings of too few bands and of their order are expected. The energy is minimised until a step gains under 3 meV, or for at most 16 steps (twice, if those still gain over 30), in PBEsol from the ground state's orbitals, and then in each other functional from the last one's. That aims at the state which grows out of the ground state, though where the hole pulls an empty level down, electrons can drift into it. Charges are Bader's, from critic2, and count the hole's own. They're only a rough guide to a shift, since a hole makes its atom's basin swell, and the border between two atoms of one element moves easily. So a species' gain of Bader electrons overstates what the hole draws from the slab, most of all where its atom is bonded to the surface. A bond here is a distance within about 0.4 Å of the sum of two covalent radii.", "scale": "The calculation gives only differences, so each functional is made to match one measured line of each element, which no shift depends on: N 1s at 405.52 eV in NH3 gas (as given by Jana and Herbert, 2023); Hf 4f7/2 at 14.2 eV from the Fermi level in hafnium (as given by the X-Ray Data Booklet), with HSE06 made to match r²SCAN on HfCl4 gas instead; O 1s at 539.9 eV in H2O gas (as given by Ozaki et al., 2016). ", "known_errors": "Our lab check was on OH, water and small molecules on oxides, half of them on TiO₂. r²SCAN missed 14 measured shifts between two lines of one element in one sample by 0.30 eV on average, or 11% of their mean size (HSE06 by 0.31 eV and PBEsol by 0.29 eV), and by 1.1 at most, and had the right sign in 14 of the 14 of 0.2 eV or more. It missed 4 distances between lines of unlike elements by 0.34 eV on average, or 0.16% (HSE06 by 0.26 eV and PBEsol by 0.53 eV), and by 0.5 at most. That met our own marks. It had no case like this one, with such a species on this sort of substrate, so these values' errors may be larger. A transition metal's own line in a compound is less sure: r²SCAN missed 6 measured shifts of Ti, Cr, Fe and Co between gases by 0.45 eV on average, or 18% (HSE06 by 0.30 eV). The scale of Hf is set in a metallic crystal, and carries over to other materials less well. On such scales r²SCAN's binding energies of gases were off from measurements by -0.1 to +0.1 eV for Sn, -1.2 to -0.3 eV for Ti, -1.1 to -0.3 eV for Cr, +0.3 to +0.4 eV for Fe and +0.2 to +0.9 eV for Co (at most 0.3%), and no other element was tested. A distance between such a line and another element's has that error too, and shifts between like compounds should be surer. On the molecules by which we chose the PAW files, r²SCAN's shifts differed on average from those of all-electron PySCF, whose whole core relaxes, by 0.04 eV for N (1%; 8 molecules; 0.02 eV in the final-state part alone), 0.04 eV for Hf (2%; 3 molecules; 0.25 eV in the final-state part alone) and 0.03 eV for O (2%; 8 molecules; 0.05 eV in the final-state part alone). In tests on a few insulators and semiconductors, a line moved by 0.03 eV on average and 0.16 at most with the holes twice as far apart, at the same coverage (21 holes, in PBEsol); by 0.03 eV on average and 0.10 at most with a thicker slab (9 holes, in PBEsol); by 0.01 eV on average and 0.08 at most with a finer k-mesh (15 holes, in PBEsol); by 0.03 eV on average and 0.13 at most with a cutoff of 600 eV and exact projectors (9 holes, in r²SCAN). Between our thin slabs of one compound, the distance of the substrate's own lines from each other varies by up to about 0.4 eV (0.7 in SrTiO₃). No shift of a surface species from a free molecule was checked against measurements, and such a one also has the error of the face's vacuum level. The lines are for this coverage, and include the field of the species in the other cells. In three PBEsol tests outside metals, a quarter of the coverage moved a line by 0.14 to 0.37 eV, or 14 to 27% of the species' change to the vacuum level. A line also depends on its structure: bonds 0.02 Å shorter moved one molecule's Hf 4f by 0.22 eV.", "substrate": {"about": "Its own lines are of a hole on one atom near the clean slab's middle, which is only 4 Å under its outermost atoms, moved by their initial-state shifts to the mean of that element's atoms there.", "binding_energy_eV": {"Hf 4f7/2": {"r²SCAN": 21.57, "HSE06": 21.54, "PBEsol": 21.24}, "O 1s": {"r²SCAN": 535.48, "HSE06": 535.48, "PBEsol": 535.65}}, "standard_deviation_of_those_atoms'_levels_in_r²SCAN_eV": {"Hf": 0.1, "O": 0.33}, "electronic_permittivity_in_the_slab's_middle_in_r²SCAN": 4.5, "change_of_the_vacuum_level_from_the_clean_face's_in_r²SCAN_eV": -0.6}, "lines": [{"line": "N 1s", "atom": "N1", "which_is": "N in NH3, bonded to 3 H, and to Hf of the surface", "atoms_like_it_with_itself": 1, "bond_lengths_ang": {"H": [1.01, 1.01, 1.03], "surface Hf": [2.34]}, "hydrogen_bonds": ["donated to O, 2.21 Å from the H"], "height_over_the_clean_face's_outermost_heavy_atom_ang": 1.2, "binding_energy_eV": {"r²SCAN": 405.69, "HSE06": 405.74, "PBEsol": 405.62}, "shifts": [{"from": "free NH3's N bonded to 3 H", "eV": {"r²SCAN": 0.17, "HSE06": 0.22, "PBEsol": 0.1}, "initial-state_part_in_r²SCAN_eV": 2.02, "final-state_part_in_r²SCAN_eV": -1.85}], "in_r²SCAN": {"bader_charge_without_and_with_the_hole_e": [-1.28, -1.31], "species'_gain_of_bader_electrons_with_the_hole": 0.17, "correction_for_the_hole's_images_already_included_eV": 2.52}}, {"line": "Hf 4f7/2", "atom": "Hf2", "which_is": "surface Hf bonded to 6 O, and to N of the species", "atoms_like_it_with_itself": 1, "bond_lengths_ang": {"O": [2.08, 2.09, 2.12, 2.16, 2.23, 2.3], "species N": [2.34]}, "height_over_the_clean_face's_outermost_heavy_atom_ang": -1.1, "binding_energy_eV": {"r²SCAN": 21.81, "HSE06": 21.8, "PBEsol": 21.47}, "shifts": [{"from": "the substrate's own line", "eV": {"r²SCAN": 0.24, "HSE06": 0.26, "PBEsol": 0.23}, "initial-state_part_in_r²SCAN_eV": 0.14, "final-state_part_in_r²SCAN_eV": 0.1}], "in_r²SCAN": {"bader_charge_without_and_with_the_hole_e": [2.65, 2.77], "correction_for_the_hole's_images_already_included_eV": 2.18}}], "agreement_of_the_functionals": {"shifts_whose_sign_they_agree_on": 2, "shifts_whose_sign_they_disagree_on": 0, "their_mean_span": "0.08 eV, or 36% of the shifts' mean size"}, "clean_face's_top_atoms'_binding_energies_in_r²SCAN_eV": ["Hf bonded to 6 O, 1.4 Å deep: 21.67", "Hf bonded to 7 O, 1.4 Å deep: 21.33"], "structure": {"about": "In Å, with z along the outward normal. The atoms with lines are numbered, and the rest of the species and the slab's nearest atoms follow.", "cell_ang": [[11.87, 0.0, 0.0], [-4.945, 11.033, 0.0], [0.0, 0.0, 21.0]], "atoms": ["N1 0.00 0.00 0.00", "Hf2 -0.62 -0.41 -2.22", "H 0.57 0.85 -0.09", "H -0.78 0.22 0.60", "H 0.55 -0.72 0.45", "O -1.81 -1.99 -1.60", "O -0.56 -0.78 -4.29", "O 1.41 0.15 -2.43", "O 0.64 -2.16 -2.08", "O 1.46 2.56 -1.16", "O -2.63 0.05 -3.07", "O -1.25 1.73 -1.70", "Hf -3.66 -1.86 -2.60", "Hf 2.60 1.82 -2.62", "Hf -0.02 3.52 -2.09", "Hf 2.53 -1.63 -2.64", "Hf -2.28 0.10 -5.17", "Hf -0.66 -3.84 -2.08", "Hf -3.08 2.06 -2.62"]}, "run_times": ["the ground state of a slab in VASP, in PBEsol and then r²SCAN and then HSE06, with its answer to a field (112 atoms): 2,668 s on 16 vCPUs (AMD EPYC).", "a core hole of a slab in VASP, in PBEsol and then r²SCAN and then HSE06, 2 runs (112 atoms): 1,514 to 2,135 s each on 16 vCPUs (AMD EPYC)."]}